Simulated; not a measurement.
{"formula": "MgSnTe2", "space_group": "P3m1", "property": "refractive index and optical absorption", "method": {"name": "r²SCAN+rVV10 by independent particles, moved to HSE06's gap, without excitons, local fields, phonons or spin–orbit coupling", "program": "dft", "known_error": "In our tests on 54 crystals with direct gaps over 1.2 eV, it missed the refractive index measured below the gap by 3% on average, while Abbe numbers were about a quarter too high, and absorption near the edge was often only half the measured."}, "notes": ["Local fields would lower the index and the absorption most for light polarised perpendicular to its layers. In our tests on four layered semiconductors, that index less the one within the layers was 0.2 to 0.6 too high, so a large birefringence may be half the real one, and a small one many times too small or of the wrong sign. If p, d or f levels of Te form a band edge, spin–orbit coupling mixes them, which can brighten a weak or forbidden transition, though not one that parity forbids.", "The onsets share the error of HSE06's gap. In our tests on 150 semiconductors to which it gave 1 to 4 eV, HSE06 missed the measured gap by 0.3 eV on average, and was up to about 1 eV too narrow in ionic ones.", "The remaining notes are on the crystal's structure and ground state.", "The gap in r²SCAN+rVV10 is typically 20 to 30% too narrow, by our tests.", "With spin–orbit coupling a gap in r²SCAN+rVV10 is usually too narrow, so it needn't be nearer the real one than the gap without."], "caution": "Some of these results are doubtful; see the notes after them.", "values": {"refractive_index_at_long_wavelengths": 3.16, "electronic_permittivity": 10.0, "refractive_index_at_589_nm": 3.97, "refractive_index_at_589_nm_by_polarisation": {"across c": 4.11, "along c": 3.68}, "birefringence_at_long_wavelengths": 0.117, "birefringence_at_589_nm": 0.426, "abbe_number": null, "onset_of_direct_absorption_at_1_per_μm_eV": 1.85, "onset_above_band_gap_eV": 0.12, "onset_of_direct_absorption_at_10_per_μm_eV": 2.09, "direct_absorption_at_589_nm_per_μm": 10, "efficiency_of_an_ideal_solar_cell_0.5_μm_thick_by_direct_absorption_percent": 23.9}, "structure": {"cell": {"a": 4.5, "c": 7.692}, "sites": [["Mg", "1a", 0, 0, 0], ["Sn", "1b", "1/3", "2/3", 0.4368], ["Te", "1a", 0, 0, 0.6367], ["Te", "1c", "2/3", "1/3", 0.1336]], "relaxed_in": "r²SCAN+rVV10", "starting_structure": "a calculated one from the Alexandria database"}, "ground_state": {"method": "r²SCAN+rVV10", "program": "dft", "energy_above_hull_meV_per_atom": 62, "magnetic_order": "none"}, "notes_on_the_results": {"notes": ["Every transition is moved up by 0.18 eV, which makes the least direct gap 1.83 eV, as in HSE06. The band gap in HSE06 is 1.73 eV, and without phonons nothing is absorbed between the two.", "The transition across r²SCAN+rVV10's least direct gap, at A, is weak: its Kane energy 2|p|²/m is 0.95 eV, as a mean over polarisations (0.00 across c and 2.9 along c). The first transition at that point whose mean Kane energy is 1 eV or more lies 0.75 eV higher.", "The polarisations' onsets lie close together: their spread, from where one reaches 1 per μm to where all do, is 0.04 eV.", "Up to 9 eV, the mean ε₂, smoothed by 0.1 eV, has peaks of 20 at 3.8 eV and 6.8 at 5.9 eV.", "Light of 589 nm lies above the direct gap, so the index there is the real part of a complex one, which we haven't tested and which can change fast with the wavelength. The mean index rises by 0.5388 from 656 to 486 nm, for an Abbe number of 5.5, which doesn't count, since the crystal absorbs at or near those wavelengths.", "Sunlight (AM1.5G) offers 21.7 mA/cm² above the band gap of 1.73 eV, of which a film 500 nm thick on a mirror, with no reflection at its front, absorbs 18.3 by direct transitions. With only the radiative loss of a perfect absorber with that gap, a film's efficiency would be 23.9%.", "Spin–orbit coupling, which is left out, narrows the least direct gap by 0.17 eV, and may move the onsets by as much."]}, "run_times": {"this_property": ["HSE06 single point with band energies (4 atoms, 75 k-points, bands at 6 k-points): 16 s on 16 vCPUs (AMD EPYC).", "r²SCAN+rVV10 single point with independent-particle optics (4 atoms, 196 k-points, 52 bands, k·p interpolation between the k-points): 31 s on 4 vCPUs (AMD EPYC).", "r²SCAN+rVV10 single point with independent-particle optics (4 atoms, 196 k-points, 1 k-point for the optics, 9 empty bands): 14 s on 4 vCPUs (AMD EPYC).", "Together these used 7.3 vCPU-minutes."]}}